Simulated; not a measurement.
{"formula": "MnPt2Zn", "space_group": "Pmmm", "property": "magnetocrystalline anisotropy and orbital moments", "method": {"name": "r²SCAN with spin–orbit coupling, in the projected form, by second variation, summed by tetrahedra", "program": "dft", "known_error": "On 20 ferromagnetic metals in our tests, given their measured structures and orders, it had the measured easy direction for 16 and the anisotropy constant within a factor of two for 10, but another order can reverse its sign. r²SCAN has no unique form for spins that can tilt. On 60 random magnets with small cells, in the DFT code but with smearing, older PAW data and coarser k-meshes, the spin–orbit part in its multicollinear form, which we trust less, differed from the projected form's by a median of 21%, and had the other sign for 6. In the projected form, second variation came within 10% of self-consistent runs for 56 of the 58 of those that had both."}, "notes": ["In the calculated order, spins are opposed in all of the Mn–Mn pairs at 2.85 Å and in none at 3.56 Å. The real crystal's pattern can be another.", "With so heavy an element, second variation can be a third off a self-consistent result.", "The anisotropy is for 0 K, and includes the dipolar energy. We haven't tested the orbital moments against measurements.", "The remaining notes are on the crystal's structure and ground state.", "r²SCAN can give a metal moments that are too large, or that the real one lacks, and can choose the wrong order."], "values": {"anisotropy_constant_MJ_per_m3": 0.72, "anisotropy_energy_meV_per_magnetic_atom": 0.26, "easy_axis": "c", "hard_axis": "a", "direction_is_clear_of_the_k_point_error": true, "orbital_moments_μB": {"spins along c": {"Mn": 0.031}, "spins along b": {"Mn": 0.032}}}, "structure": {"cell": {"a": 2.848, "b": 3.56, "c": 5.697}, "sites": [["Mn", "1a", 0, 0, 0], ["Pt", "2t", 0.5, 0.5, 0.2512], ["Zn", "1c", 0, 0, 0.5]], "relaxed_in": "r²SCAN", "starting_structure": "a calculated one from the Alexandria database"}, "ground_state": {"method": "r²SCAN", "program": "dft", "energy_above_hull_meV_per_atom": 0, "magnetic_order": "antiferromagnetic"}, "notes_on_the_results": {"notes": ["Spin–orbit coupling is added to the collinear state by second variation. In r²SCAN the spin moments within atomic spheres are Mn ±4.02 μB.", "The easiest direction is c. Spins along b cost 0.261 meV per magnetic atom more, and along a, the hardest, 0.677. The barrier between the first two is K = 0.72 MJ/m³, to within about 0.13 from the k-points and how they are summed.", "In meV per magnetic atom, the energy along b less that along c is made of +0.355 from spin–orbit coupling in second variation with smearing, −0.066 from removing the smearing and −0.027 from the dipolar fields between the atoms (without a sample's shape). Half the change in each element's spin–orbit energy is Mn +0.489, Pt −0.238, Zn +0.002. That splits what two elements cause together equally between them, and would add up to the first part if second order were exact.", "Orbital moments are means over a site's atoms, projected on orthogonalised (Löwdin) atomic orbitals, in second variation, and positive where parallel to the atom's spin.", "The dipolar part is summed over the spin density of the run without spin–orbit coupling. It leaves out each atom's field on itself, taking an atom to be all the points that lie nearest to it. With touching spheres as the atoms, it would be −0.026 meV per magnetic atom, in place of −0.027.", "In its projected form, r²SCAN sees the spin density only along the direction that is being tested, so a tilt of the spins away from that direction has no exchange field.", "The finest k-mesh has 11,664 points. The directions' energies are summed on it by tetrahedra, which have no smearing but converge more slowly with the k-mesh. The density, the spin and orbital moments and the elements' shares have a Gaussian smearing of 0.1 eV. The PAW data and the cutoff, of 627 eV, are the defaults of the DFT code."]}, "run_times": {"this_property": ["r²SCAN single point (8 atoms, 432 k-points, spin-polarised): 38 s on 4 vCPUs (Intel Xeon).", "NumPy and SciPy, dipolar sum over the spin density: 5 s on 4 vCPUs (Intel Xeon).", "r²SCAN single point with force-theorem magnetic anisotropy, continued from the converged state, 2 runs (8 atoms, 432 k-points, spin-polarised): 6.5 min (3,456-point k-mesh for the non-self-consistent bands) and 14 min (11,664-point k-mesh for the non-self-consistent bands) on 4 vCPUs (Intel Xeon).", "Together these used 86 vCPU-minutes."]}}